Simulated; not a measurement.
{"formula": "Sn(PF6)F", "space_group": "P1", "property": "piezoelectric response", "method": {"name": "r²SCAN+rVV10, from the Berry phases and stresses of strained cells, the Born charges and the vibrations at Γ, at 0 K, with the response to a field in r²SCAN", "program": "dft", "known_error": "In our tests of r²SCAN on three crystals like wurtzite, d₃₃ was 2 to 20% from the measured one, and a soft crystal's coefficients, or those whose electrons' and atoms' parts largely cancel, can be much further off."}, "notes": ["The coefficients are the independent ones of one domain, in Voigt's notation, with x along a and y in the plane of a and b. e is for a held strain, and d for a free crystal. Both change sign in the inverted crystal.", "The values leave out spin–orbit coupling.", "The remaining notes are on the crystal's structure and ground state.", "The gap of a halide in r²SCAN+rVV10 is typically 25 to 35% too narrow, by our tests."], "values": {"largest_longitudinal_e_C_per_m2": 0.99, "largest_longitudinal_d_pC_per_N": 37.9, "largest_shear_d_pC_per_N": 50.0, "size_of_hydrostatic_d_pC_per_N": 27.8, "largest_longitudinal_g_mV_m_per_N": 238, "largest_thickness_coupling_k2_percent": 19.5, "largest_shear_thickness_coupling_k2_percent": 12.2, "largest_clamped_film_e31f_C_per_m2": 0.81, "largest_harvesting_figure_GPa": 4.9, "e_C_per_m2": {"e11": -0.95, "e12": -0.18, "e13": -0.17, "e14": 0.07, "e15": 0.14, "e16": -0.11, "e21": -0.14, "e22": -0.02, "e23": 0.02, "e24": 0.06, "e25": -0.11, "e26": 0.1, "e31": 0.12, "e32": 0.08, "e33": 0.03, "e34": -0.03, "e35": 0.21, "e36": -0.01}, "d_pC_per_N": {"d11": -33.9, "d12": 2.8, "d13": 3.4, "d14": 3.6, "d15": 24.8, "d16": -21.5, "d21": -1.9, "d22": 0.7, "d23": -0.3, "d24": 3.2, "d25": -8.4, "d26": 7.1, "d31": 0.2, "d32": -0.8, "d33": 2.0, "d34": -3.6, "d35": 15.9, "d36": -1.7}}, "structure": {"cell": {"a": 4.697, "b": 6.998, "c": 7.218, "alpha": 105.32, "beta": 103.42, "gamma": 90.5}, "sites": [["Sn", "1a", 0, 0, 0], ["Sn", "1a", 0.3491, 0.6933, 0.597], ["P", "1a", 0.5954, 0.5394, 0.0864], ["P", "1a", 0.887, 0.158, 0.5167], ["F", "1a", 0.0279, 0.9495, 0.4279], ["F", "1a", 0.0847, 0.1621, 0.7375], ["F", "1a", 0.1533, 0.2774, 0.4795], ["F", "1a", 0.3365, 0.4197, 0.1269], ["F", "1a", 0.3923, 0.5331, 0.8649], ["F", "1a", 0.4656, 0.7466, 0.1751], ["F", "1a", 0.5396, 0.9243, 0.868], ["F", "1a", 0.627, 0.0338, 0.5547], ["F", "1a", 0.6955, 0.1438, 0.2962], ["F", "1a", 0.7233, 0.3342, 0.9894], ["F", "1a", 0.7583, 0.3624, 0.6064], ["F", "1a", 0.8007, 0.5497, 0.301], ["F", "1a", 0.8573, 0.6612, 0.0399], ["F", "1a", 0.986, 0.7701, 0.7274]], "relaxed_in": "r²SCAN+rVV10", "starting_structure": "a guess, made by putting other elements into another crystal's structure, and relaxing or resizing it with learned potentials"}, "ground_state": {"method": "r²SCAN+rVV10", "program": "dft", "energy_above_hull_meV_per_atom": 0, "magnetic_order": "none"}, "notes_on_the_results": {"notes": ["Elastic constants, with the atoms free and no field: C₁₁ = 36.2, C₁₂ = 13.7, C₁₃ = 7.8, C₂₂ = 73.5, C₂₃ = 28.5, C₃₃ = 49.4, C₄₄ = 21.2, C₅₅ = 14.5 and C₆₆ = 12.5 GPa, among others.", "The longitudinal e is largest in size along (x, y, z) = (0.99, 0.11, −0.11), at −0.99 C/m². Of that, +0.17 comes from the electrons with the atoms held, and −1.16 from the atoms' shifts.", "A plate's most nearly longitudinal thickness vibration has a coupling k² of up to 19.5%, with the plate's normal along (x, y, z) = (−0.96, −0.16, 0.24). Along it, the static permittivity with the cell held is 14.1, and the stiffness against stretching is 30 GPa. A shear thickness vibration's k² is up to 12.2%, with the normal along (x, y, z) = (0.96, −0.08, 0.25). Its motion is along (x, y, z) = (−0.31, −0.45, 0.84), with an e of 0.41 C/m² in size and a stiffness at zero field of 9.7 GPa. The static permittivity along that normal is 13.8.", "In a film that its substrate holds in the plane, the transverse coefficient e₃₁,f, which is the charge on its faces for a stretch in the plane, is up to 0.81 C/m² in size, with the film's normal along (x, y, z) = (0.84, −0.22, 0.49). With that normal, e₃₁,f is −0.81 C/m² for a stretch along (x, y, z) = (−0.53, −0.44, 0.72), against −0.17 for one across that. Of the −0.81, +0.03 comes from the electrons with the atoms held, and −0.84 from the atoms' shifts. The harvesting figure e₃₁,f²/ε is up to 4.9 GPa, with the normal along (x, y, z) = (0.81, −0.11, 0.58), where e₃₁,f is 0.79 C/m² in size and the film's relative permittivity is 14.6.", "In size, the largest longitudinal d is 37.9 pC/N, along (x, y, z) = (0.98, 0.16, −0.15). The largest voltage coefficient g of a plate with electrodes on its faces, which is d over the free crystal's permittivity, both along its normal, is 238 mV m/N, along (x, y, z) = (0.97, 0.16, −0.16). The largest shear coefficient of any cut is 50.0 pC/N in size, with the field along (x, y, z) = (0.94, −0.17, 0.31), and the shear in a plane that contains the field. The hydrostatic coefficient, which is the polarisation that an equal pressure on all sides gives, is 27.8 pC/N in size."]}, "run_times": {"this_property": ["r²SCAN+rVV10 finite-difference Γ-point phonons with their ground state (18 atoms, 45 k-points): 4.7 min on 16 vCPUs (AMD EPYC).", "r²SCAN DFPT permittivity and Born charges with their ground state (18 atoms, 45 k-points, further k-points of its own for the field's response): 22 s on 16 vCPUs (AMD EPYC).", "r²SCAN+rVV10 single point with Berry-phase polarisation, 13 runs (18 atoms, 96 k-points): 9 to 15 s each on 16 vCPUs (AMD EPYC), summing to 2.5 min.", "Together these used 2.0 vCPU-hours."]}}